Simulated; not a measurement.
{"formula": "CsAl(SeO4)2", "space_group": "P-3", "property": "band gap", "method": {"name": "HSE06, without phonons or spin–orbit coupling, but for the values that name the coupling", "program": "dft", "known_error": "In our tests on crystals other than halides to which it gave 4 to 6 eV, HSE06 missed 14 measured band gaps by 0.4 eV on average, nearly always too narrow, and 28 edges of absorption by as much, either way."}, "structure": {"cell": {"a": 4.942, "c": 9.059}, "sites": [["Cs", "1a", 0, 0, 0], ["Al", "1b", 0, 0, 0.5], ["Se", "2d", "1/3", "2/3", 0.3186], ["O", "2d", "1/3", "2/3", 0.14], ["O", "6g", 0.0435, 0.3285, 0.3763]], "relaxed_in": "r²SCAN", "starting_structure": "a calculated one, made by putting other elements into a structure from the Materials Project or the Crystallography Open Database and relaxing it with the learned potential PET-OMat"}, "values": {"band_gap_eV": 5.88, "gap_type": "indirect", "valence_top_at": "A", "conduction_bottom_at": "Γ", "least_direct_gap_eV": 5.99, "least_direct_gap_at": "Γ", "band_gap_with_spin_orbit_eV": 5.87}, "ground_state": {"method": "r²SCAN", "program": "dft", "energy_above_hull_meV_per_atom": 0, "band_gap_eV": 4.57, "magnetic_order": "none"}, "notes_on_the_results": {"notes": ["The gap with spin–orbit coupling is HSE06's, less the 0.01 eV that the coupling takes from the gap in r²SCAN on this structure."]}, "run_times": {"this_property": ["HSE06 single point (12 atoms, 32 k-points): 11 s on 16 vCPUs (AMD EPYC).", "r²SCAN+SOC single point with band energies (12 atoms, 75 k-points, with a search for the band edges over many further k-points): 5 s on 16 vCPUs (AMD EPYC).", "Together these used 4.3 vCPU-minutes.", "Of these, the runs added for a study of the band edges with spin–orbit coupling (methods run: r²SCAN+SOC) used 80 vCPU-seconds.", "A calculation may also rest on runs that weren't added for it."]}}